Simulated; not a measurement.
{"material": "amorphous SiO₂/largely crystalline HfO₂ with an oxide layer of 75% Ce and 25% Al", "family": "dipole layers between amorphous silica and largely crystalline hafnia", "design": {"dopant": "Al", "codopant": "Ce", "share": 75}, "added_cations_1e14_per_cm2": {"Al": 1.81, "Ce": 5.44}, "method": "Learned potentials made this structure. NEP89 quenched the two films, and PET-MAD relaxed them, and then, with every mass set to 25 u, melted the middle of the stack at 5000 K, held it at 3200 K for 4.5 ps, cooled it to 1400 K in 9 ps and then to 100 K, and relaxed it. r²SCAN at 500 eV (PAW, Γ point, dipole correction) then relaxed it for up to 12 steps, towards 0.12 eV/Å. Atoms tagged 0 stayed where the potentials put them, and those tagged 2 moved as one body. The undoped stacks' and crystalline oxides' values were calculated beforehand in the DFT code, with the same PAW files. A threshold shift is the vacuum step of a blank, which is the same stack with a layer of HfO₂, less this stack's.", "check_against_measurements": "This method missed its check: for six elements, differences between mean shifts were 0.32 V off, where 0.25 was allowed and predicting no change gives 0.44. That supports a large change's direction, and not its size. The other quantities are unchecked. Measured with Al alone, in other stacks: +40 mV for each 10¹⁴/cm² (Suarez-Segovia et al., IEEE Electron Device Letters), and +0.12 V for 0.56 nm of its oxide (Zheng et al., IEEE Transactions on Electron Devices, 2022). No measured shift was compared for Ce.", "limits": "There is no silicon channel, gate metal or fixed charge, and the layer was put at the interface by hand. The potentials have no explicit long-range electrostatics. PET-MAD's energies favour large dipoles more than r²SCAN's do, so it probably exaggerates differences between layers. The slab's free faces can set its gap. The melt's height is fixed by an assumed volume for each oxide, which the added thickness mostly repeats.", "note": "This is one small glass. Its step scatters from glass to glass by 0.6 to 1.2 V, depending on the layer, so only the mean of many is a prediction. A state's shares are as the DFT code divides it among the atoms, and another division would give other shares.", "zero_of_the_shifts": "The blank only adds HfO₂ to HfO₂, which should shift nothing, yet its vacuum step lies 0.26 ± 0.05 V from that of the stack with no layer, for an unknown cause. So the zero of these shifts is unsure by about that much, and those from the blank were mostly more negative than the measured ones.", "threshold_shift_of_all_cells_V": {"mean": -0.369, "standard_error": 0.062, "cells": 121, "mean_from_the_stack_with_no_layer": -0.102}, "r2SCAN": {"vacuum_step_hafnia_less_silica_eV": -1.813, "slab_gap_eV": 1.552, "highest_filled_state_shares": {"Si": 0.04, "O": 0.95, "Hf": 0.0, "Ce": 0.01, "Al": 0.0}, "lowest_empty_state_shares": {"Si": 0.0, "O": 0.03, "Hf": 0.0, "Ce": 0.96, "Al": 0.0}, "threshold_shift_V": 0.018, "largest_force_left_eV_per_angstrom": 0.11, "dopants": {"Al": {"effective_coordination_number": 4.2, "oxygen_bond_angstrom": 1.784, "share_of_its_oxygens_on_Si": 0.56, "share_of_its_oxygens_on_Hf": 0.11}, "Ce": {"effective_coordination_number": 5.07, "oxygen_bond_angstrom": 2.229, "share_of_its_oxygens_on_Si": 0.42, "share_of_its_oxygens_on_Hf": 0.46}}, "Si_O_Si_bridges": 41, "oxygens_on_one_Si": 14, "O_O_bonds": 0}, "structure_from_the_learned_potentials": {"cell_angstrom": [10.5, 10.5, 29.0], "elements": "Si O O Si O O Si O O O O O O O O O O O Si Si O Si O O O O Si Si O O Si O O Si Si O Si O Si Si O O O O Si Si O O O O O O O Si Si O O O Si Si Si O O Si O O O Si O O O Si O O O O Hf O O O O Hf O O O O Hf O O O O O O Hf O Hf O O Hf O O O O Hf Hf Hf Hf Hf O Hf Hf Hf Hf O Hf Hf Hf O Hf O O O O Hf O Hf O O O O O O O O O O Hf O O Hf O Hf O O O O Ce Ce Ce Ce Al Al O O Ce O O O O O O O O O O O Ce", "tags": "00100110100011011001000010011011101100100111100001101101110010010111010111121121111211222212122221221222112121112122112211122111221212221122211211111111111111111111111", "positions_angstrom": [[9.808, 4.388, 5.984], [6.827, 3.411, 7.778], [0.189, 8.259, 13.904], [0.954, 9.727, 6.432], [6.502, 7.398, 5.436], [5.16, 5.912, 9.242], [2.942, 4.484, 9.148], [2.878, 5.903, 8.34], [8.485, 7.91, 9.738], [0.759, 0.532, 5.446], [5.803, 4.938, 5.988], [9.678, 7.114, 7.44], [4.202, 7.59, 12.287], [2.89, 1.768, 12.032], [9.866, 4.404, 7.599], [3.564, 8.198, 9.688], [5.978, 5.552, 16.624], [4.779, 7.23, 7.273], [6.358, 0.833, 6.42], [4.63, 6.462, 16.381], [8.28, 4.0, 5.59], [10.03, 7.358, 5.877], [0.396, 3.266, 5.492], [7.738, 0.859, 7.319], [6.383, 3.968, 10.31], [0.888, 8.255, 5.751], [6.811, 3.658, 6.182], [8.666, 9.344, 10.585], [3.26, 10.018, 11.27], [4.859, 0.7, 7.136], [10.4, 4.04, 9.063], [1.723, 7.99, 11.691], [5.716, 5.472, 12.668], [3.263, 0.778, 7.57], [5.732, 4.347, 8.888], [3.051, 4.72, 10.752], [3.914, 7.117, 8.616], [10.159, 9.804, 7.454], [3.176, 0.525, 13.219], [6.037, 6.415, 6.631], [4.265, 3.652, 8.597], [9.595, 2.736, 9.668], [0.88, 1.0, 10.605], [1.515, 3.716, 8.933], [3.22, 8.381, 11.279], [0.844, 1.93, 6.297], [7.196, 6.24, 7.79], [6.655, 10.052, 5.439], [10.175, 5.834, 5.31], [3.022, 0.951, 14.824], [0.263, 5.517, 12.966], [2.39, 1.992, 6.86], [9.987, 9.228, 11.548], [2.492, 0.869, 10.668], [7.415, 8.677, 5.833], [8.84, 1.296, 11.845], [10.13, 5.211, 10.138], [3.133, 1.0, 9.193], [9.21, 0.554, 7.966], [8.287, 7.394, 8.208], [10.04, 1.911, 10.999], [6.299, 2.237, 5.575], [8.869, 8.301, 5.189], [0.715, 8.958, 12.576], [10.222, 1.77, 7.496], [8.049, 4.626, 12.236], [3.284, 5.508, 16.403], [4.564, 6.402, 13.361], [7.6, 8.695, 7.475], [8.951, 0.075, 9.501], [2.43, 9.941, 7.1], [6.523, 4.254, 11.883], [9.892, 5.523, 20.127], [8.228, 3.11, 19.09], [6.438, 5.308, 20.175], [6.371, 9.001, 23.8], [6.461, 4.281, 18.27], [2.598, 5.428, 20.142], [2.872, 9.004, 23.802], [4.836, 3.35, 15.107], [8.363, 0.205, 17.928], [8.071, 6.846, 19.717], [10.002, 2.525, 16.906], [4.617, 6.598, 21.797], [8.143, 6.282, 14.384], [4.871, 7.048, 14.837], [4.616, 2.6, 23.374], [9.869, 6.562, 23.759], [1.119, 9.323, 21.989], [2.869, 3.749, 23.811], [1.674, 10.212, 13.143], [6.367, 1.308, 23.745], [0.971, 5.475, 18.012], [2.87, 10.438, 22.268], [1.111, 1.353, 21.789], [6.371, 10.439, 22.272], [4.615, 1.348, 21.788], [1.26, 8.187, 17.916], [9.87, 10.442, 22.275], [9.871, 9.006, 23.806], [9.941, 0.459, 20.103], [4.62, 9.321, 21.983], [8.12, 1.352, 21.792], [4.621, 7.854, 23.378], [1.278, 1.398, 19.673], [8.116, 1.228, 19.63], [1.117, 2.6, 23.379], [2.614, 4.2, 18.456], [6.364, 3.749, 23.801], [0.998, 6.802, 19.588], [8.388, 1.395, 16.095], [9.74, 4.264, 18.068], [8.122, 7.855, 23.379], [6.331, 7.804, 19.554], [6.367, 5.189, 22.278], [2.868, 5.19, 22.284], [4.693, 6.697, 19.671], [4.296, 7.601, 17.548], [1.12, 7.857, 23.384], [9.867, 1.31, 23.749], [2.982, 7.888, 19.84], [2.868, 0.003, 20.094], [0.743, 3.171, 19.044], [9.869, 5.192, 22.285], [8.123, 6.601, 21.796], [2.94, 9.169, 18.34], [1.349, 0.253, 17.947], [6.383, 0.347, 20.172], [8.12, 4.075, 21.991], [8.123, 9.323, 21.986], [4.535, 4.948, 18.628], [2.87, 6.562, 23.755], [7.185, 3.052, 16.637], [2.865, 1.307, 23.74], [1.118, 4.076, 21.997], [6.372, 6.559, 23.749], [10.007, 9.361, 17.673], [8.421, 2.406, 14.389], [4.615, 4.072, 21.986], [8.117, 2.603, 23.378], [9.867, 3.752, 23.811], [4.595, 1.201, 19.612], [3.063, 2.552, 19.646], [1.115, 6.603, 21.801], [0.061, 3.168, 11.931], [6.69, 0.556, 15.328], [7.464, 4.415, 14.854], [6.965, 0.848, 12.856], [1.142, 1.625, 15.842], [4.967, 1.575, 16.134], [3.248, 4.129, 15.313], [9.678, 4.815, 11.778], [5.569, 2.431, 18.441], [7.359, 9.667, 11.48], [10.075, 6.634, 15.097], [9.668, 8.083, 19.388], [2.842, 2.929, 16.818], [10.046, 0.134, 15.876], [4.29, 0.141, 17.861], [9.313, 7.996, 16.543], [6.196, 2.872, 12.651], [3.372, 5.35, 13.737], [9.42, 4.812, 16.061], [4.776, 0.259, 13.22], [1.798, 3.439, 14.522], [8.121, 5.569, 18.194], [1.957, 4.184, 12.485]]}, "structure_after_r2SCAN": {"cell_angstrom": [10.5, 10.5, 29.0], "elements": "Si O O Si O O Si O O O O O O O O O O O Si Si O Si O O O O Si Si O O Si O O Si Si O Si O Si Si O O O O Si Si O O O O O O O Si Si O O O Si Si Si O O Si O O O Si O O O Si O O O O Hf O O O O Hf O O O O Hf O O O O O O Hf O Hf O O Hf O O O O Hf Hf Hf Hf Hf O Hf Hf Hf Hf O Hf Hf Hf O Hf O O O O Hf O Hf O O O O O O O O O O Hf O O Hf O Hf O O O O Ce Ce Ce Ce Al Al O O Ce O O O O O O O O O O O Ce", "tags": "00100110100011011001000010011011101100100111100001101101110010010111010111121121111211222212122221221222112121112122112211122111221212221122211211111111111111111111111", "positions_angstrom": [[9.808, 4.388, 5.984], [6.827, 3.411, 7.778], [0.312, 8.369, 13.918], [0.954, 9.727, 6.432], [6.502, 7.398, 5.436], [5.168, 5.906, 9.235], [2.954, 4.487, 9.136], [2.878, 5.903, 8.34], [8.519, 7.906, 9.736], [0.759, 0.532, 5.446], [5.803, 4.938, 5.988], [9.678, 7.114, 7.44], [4.333, 7.608, 12.224], [3.009, 1.796, 12.003], [9.866, 4.404, 7.599], [3.58, 8.218, 9.663], [6.152, 5.587, 16.55], [4.779, 7.23, 7.273], [6.358, 0.833, 6.42], [4.809, 6.497, 16.299], [8.28, 4.0, 5.59], [10.03, 7.358, 5.877], [0.396, 3.266, 5.492], [7.738, 0.859, 7.319], [6.426, 3.966, 10.278], [0.888, 8.255, 5.751], [6.811, 3.658, 6.182], [8.742, 9.332, 10.572], [3.369, 10.042, 11.241], [4.859, 0.7, 7.136], [10.427, 4.052, 9.052], [1.83, 8.022, 11.712], [5.841, 5.475, 12.617], [3.263, 0.778, 7.57], [5.737, 4.342, 8.873], [3.102, 4.731, 10.734], [3.914, 7.117, 8.616], [10.159, 9.804, 7.454], [3.301, 0.553, 13.18], [6.037, 6.415, 6.631], [4.265, 3.652, 8.597], [9.644, 2.745, 9.682], [0.974, 1.022, 10.604], [1.536, 3.712, 8.934], [3.314, 8.407, 11.26], [0.844, 1.93, 6.297], [7.196, 6.24, 7.79], [6.655, 10.052, 5.439], [10.175, 5.834, 5.31], [3.169, 1.005, 14.775], [0.343, 5.556, 12.938], [2.39, 1.992, 6.86], [10.083, 9.228, 11.519], [2.582, 0.885, 10.658], [7.415, 8.677, 5.833], [8.992, 1.255, 11.85], [10.174, 5.241, 10.108], [3.193, 1.016, 9.183], [9.21, 0.554, 7.966], [8.287, 7.394, 8.208], [10.144, 1.937, 11.0], [6.299, 2.237, 5.575], [8.869, 8.301, 5.189], [0.813, 9.007, 12.557], [10.222, 1.77, 7.496], [8.149, 4.599, 12.181], [3.462, 5.554, 16.339], [4.702, 6.42, 13.296], [7.6, 8.695, 7.475], [8.974, 0.069, 9.499], [2.43, 9.941, 7.1], [6.621, 4.235, 11.837], [10.076, 5.548, 20.031], [8.401, 3.138, 19.003], [6.63, 5.339, 20.079], [6.556, 9.037, 23.704], [6.637, 4.307, 18.174], [2.784, 5.461, 20.06], [3.058, 9.04, 23.706], [5.0, 3.406, 15.029], [8.52, 0.24, 17.847], [8.255, 6.866, 19.623], [10.139, 2.55, 16.831], [4.803, 6.634, 21.701], [8.28, 6.276, 14.305], [5.042, 7.078, 14.756], [4.801, 2.637, 23.278], [10.055, 6.598, 23.662], [1.305, 9.359, 21.892], [3.055, 3.785, 23.715], [1.79, 10.264, 13.1], [6.552, 1.344, 23.648], [1.162, 5.512, 17.938], [3.055, 10.474, 22.172], [1.297, 1.389, 21.693], [6.557, 10.475, 22.176], [4.801, 1.384, 21.692], [1.433, 8.231, 17.847], [10.056, 10.478, 22.178], [10.056, 9.042, 23.71], [10.122, 0.485, 19.999], [4.806, 9.357, 21.886], [8.305, 1.388, 21.696], [4.807, 7.891, 23.282], [1.461, 1.42, 19.59], [8.293, 1.26, 19.541], [1.302, 2.636, 23.282], [2.8, 4.23, 18.409], [6.55, 3.785, 23.705], [1.176, 6.843, 19.5], [8.56, 1.42, 16.022], [9.92, 4.306, 17.985], [8.308, 7.891, 23.283], [6.522, 7.829, 19.462], [6.553, 5.225, 22.181], [3.054, 5.226, 22.188], [4.89, 6.732, 19.583], [4.489, 7.648, 17.448], [1.306, 7.893, 23.287], [10.053, 1.346, 23.653], [3.176, 7.915, 19.743], [3.051, 0.018, 19.993], [0.935, 3.178, 18.921], [10.055, 5.228, 22.189], [8.308, 6.637, 21.7], [3.122, 9.188, 18.245], [1.531, 0.293, 17.855], [6.56, 0.382, 20.078], [8.306, 4.111, 21.895], [8.309, 9.36, 21.89], [4.72, 4.976, 18.562], [3.055, 6.598, 23.659], [7.328, 3.042, 16.548], [3.051, 1.343, 23.643], [1.304, 4.112, 21.9], [6.558, 6.595, 23.653], [10.167, 9.4, 17.61], [8.577, 2.4, 14.31], [4.8, 4.108, 21.89], [8.303, 2.639, 23.282], [10.052, 3.788, 23.715], [4.774, 1.222, 19.509], [3.239, 2.569, 19.573], [1.301, 6.639, 21.705], [0.162, 3.206, 11.91], [6.86, 0.565, 15.245], [7.609, 4.414, 14.751], [7.106, 0.825, 12.85], [1.317, 1.668, 15.845], [5.143, 1.607, 16.04], [3.412, 4.161, 15.276], [9.779, 4.837, 11.749], [5.727, 2.463, 18.348], [7.445, 9.647, 11.491], [10.222, 6.659, 15.024], [9.853, 8.11, 19.33], [3.046, 2.972, 16.755], [10.218, 0.175, 15.805], [4.442, 0.193, 17.745], [9.469, 8.033, 16.519], [6.31, 2.864, 12.629], [3.503, 5.386, 13.698], [9.582, 4.816, 15.988], [4.891, 0.251, 13.185], [1.934, 3.49, 14.526], [8.299, 5.593, 18.099], [2.064, 4.216, 12.488]]}, "run_times": ["melt and quench of 2 cells with the learned potential PET-MAD, 64 runs (167 atoms): 2,063 to 5,557 s each on 4 vCPUs (AMD EPYC, Intel Xeon).", "r²SCAN relaxation, 128 runs (167 atoms): 404 to 10,695 s each on 16 vCPUs (AMD EPYC, Intel Xeon).", "HSE06 single point, 3 runs (167 atoms): 471 to 1,102 s each on 16 vCPUs (AMD EPYC, Intel Xeon)."]}